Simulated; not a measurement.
{"formula": "Pd3In", "space_group": "I4/mmm", "property": "Seebeck coefficient against doping and temperature", "of": {"carriers": "electrons"}, "method": {"name": "Boltzmann equation at a constant relaxation time, on HSE06's bands with spin–orbit coupling, as our own script fitted them to its levels and r²SCAN's", "program": "The DFT code and BoltzTraP2 26.3.1", "known_error": "In our tests on five undoped semimetals at 300 K, it had the wrong sign in two, and missed the measured coefficients by 8 to 79 μV/K, while it gave another, Fe₂VAl, a false gap of about 1 eV. In later tests with the DFT code on ScAs and WSi₂, whose bands overlap by over 1 eV, it had the right signs, and missed their small coefficients by up to 7 μV/K. Our only test on a doped crystal whose bands overlap by over 0.1 eV in r²SCAN was Cu₃SbSe₄, which is really a semiconductor, and there it missed measured coefficients by up to 370 μV/K."}, "notes": ["Each mass is that of one parabolic band with as many electrons and the same conductivity or Seebeck coefficient. Those are of the electrons alone, and count the undoped crystal's own among them.", "The values without an axis are for grains of all orientations side by side.", "While one sign of carrier conducts, the coefficient depends on how the relaxation time changes with energy, and not on its length. The second set of values has scattering in proportion to the density of states, which in doped crystals missed measurements by more, nearly always falling short, and sometimes had the wrong sign. Among undoped semimetals it had the measured sign in CoSi, NbP, NbAs, TaAs and ScAs, but on r²SCAN's bands not in Fe₂VAl.", "Doping only moves the Fermi level in the static crystal's bands, which is crude at 10²¹ per cm³. Phonon drag and polarons are left out, and whether the crystal can be so doped or so heated isn't calculated."], "caution": "Some of these results are doubtful; see the notes after them.", "structure": {"cell": {"a": 4.081, "c": 15.344}, "sites": [["Pd", "4c", 0, 0.5, 0], ["Pd", "4d", 0, 0.5, 0.25], ["Pd", "4e", 0, 0, 0.1261], ["In", "4e", 0, 0, 0.375]], "relaxed_in": "r²SCAN", "starting_structure": "a calculated one from the Materials Project"}, "values": {"seebeck_coefficient_microvolt_per_K": null}, "ground_state": {"method": "r²SCAN", "program": "dft", "energy_above_hull_meV_per_atom": 0, "magnetic_order": "none"}, "notes_on_the_results": {"notes": ["The interpolation misses further points by about 15 meV, which is more than our check allows. So the figures are only a guide, and aren't counted as this crystal's values.", "The bands are r²SCAN's, corrected by a fit to HSE06's own levels at 62 k-points. Near the edges the fit misses a point that is left out of it by about 21 meV, on average.", "The bands have an overlap of 1.13 eV, against an overlap of 0.83 eV in r²SCAN with spin–orbit coupling. A narrow gap or an overlap can change much with the method, and these results with it. HSE06 was made self-consistent on a thin k-mesh, which can widen a narrow gap by about 0.05 eV.", "Within 0.3 eV of their bottom, the conduction bands have minima at the zone-boundary point k = (0.5, 0.5, 0) (2 valleys) and at a point near k = (0.5, 0.37, 0.5) (8 valleys, 0.11 eV higher). Here k is in the reciprocal axes of the conventional cell. Valleys with a barrier of under 15 meV between them count as one.", "BoltzTraP2 interpolated the bands from 807 k-points that symmetry leaves distinct, and misses further points in and around the overlap by about 15 meV.", "If the real crystal has a gap, even HSE06 may leave it too narrow or closed, since the structure was relaxed without one, which can move the bonds that set it.", "The undoped crystal's own electrons and holes change the coefficient by 10 μV/K or more up to 10²¹ per cm³ at 300 K, up to 10²¹ at 600 K and up to 10²¹ at 900 K, and the second set's often at heavier doping and lower temperature too. Those values, of which some even have their sign reversed, hang on the overlap, and on giving electrons and holes the same relaxation time.", "The undoped values hang on the overlap, and the coefficient above all on the assumption that electrons and holes have the same relaxation time.", "No doping that was calculated gives the coefficient the carriers' own sign, so they have no power factor."]}, "run_times": {"this_property": ["r²SCAN+SOC single point with band energies, 14 runs (8 atoms, 400 k-points): from 12 s (bands at 89 k-points) to 22 s (bands at 87 k-points) on 16 vCPUs (AMD EPYC), summing to 4.0 min.", "Gaussian-process model of a hybrid's correction to the bands, 5 runs: 2 s each on 4 vCPUs, summing to 10 s.", "HSE06+SOC single point with band energies, 4 runs (8 atoms, 32 k-points, light settings): from 46 min (bands at 12 k-points) to 59 min (bands at 18 k-points) on 16 vCPUs (AMD EPYC), summing to 3.5 h.", "BoltzTraP2, band interpolation and Boltzmann transport (8 atoms, 16 bands, 807 irreducible k-points): 38 s on 4 vCPUs (AMD EPYC).", "BoltzTraP2, band interpolation and search for valleys (8 atoms, 16 bands, 807 irreducible k-points): 28 s on 4 vCPUs (AMD EPYC).", "Together these used 56 vCPU-hours."]}}